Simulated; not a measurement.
{"formula": "CrP", "space_group": "Pnma", "property": "vacancy", "of": {"defect": "Cr vacancy", "charge": 0}, "method": {"name": "r²SCAN supercell, relaxed in a fixed cell", "program": "dft", "known_error": "In 25 pure metals the vacancy's energy was 0.3 eV from the measured one on average and up to 1.1 eV off; no alloy or metallic compound was checked, and of magnetic compounds only two oxides, whose O vacancies were 0.3 and 0.9 eV too high."}, "notes": ["It is in an antiferromagnetic supercell of 64 atoms that repeats every 10.6 Å.", "In the compound the chemical potential of Cr is at most its element's, and wherever it is lower, the vacancy costs less by as much.", "The remaining notes are on the crystal's structure and ground state.", "A non-collinear magnetic order, of which none was calculated, may be lower.", "r²SCAN can give a metal moments that are too large, or that the real one lacks, and can choose the wrong order."], "caution": "The crystal's structure or ground state is in some doubt; see the notes after the results.", "values": {"formation_energy_with_its_atom_put_in_its_element_eV": 1.93, "the_same_with_no_atom_moved_eV": 2.12, "element_as": "antiferromagnetic bcc Cr (space group Im-3m)", "change_of_net_moment_muB": 2.7}, "structure": {"cell": {"a": 5.367, "b": 3.481, "c": 5.962}, "sites": [["Cr", "4c", 0.0124, 0.25, 0.2078], ["P", "4c", 0.1995, 0.25, 0.5785]], "relaxed_in": "r²SCAN", "starting_structure": "a calculated one from the Materials Project"}, "ground_state": {"method": "r²SCAN", "program": "dft", "energy_above_hull_meV_per_atom": 0, "magnetic_order": "antiferromagnetic"}, "notes_on_the_results": {"notes": ["Relaxing moves the nearest atoms: 6 P by 0.03 Å inwards on average; 2 Cr by 0.05 Å inwards on average.", "A learned potential (PET-OMat) gave DFT its first guess, and found no other low minimum by pushing the atoms around this vacancy.", "The remaining notes are on the crystal's structure and ground state.", "Learned potentials relaxed some other structures of this formula and put them higher, and DFT didn't calculate them, so one may still be lower."]}, "run_times": {"this_property": ["The learned potential PET-OMat, relaxations of a supercell with a vacancy (63 atoms, 1 defect position): 25 s on 16 vCPUs (Intel Xeon).", "r²SCAN relaxation in a fixed cell, 2 runs (3×3×3 k-mesh, spin-polarised): 98 s (63 atoms, 4 steps) and 1.7 min (64 atoms, 5 steps) on 16 vCPUs (AMD EPYC).", "r²SCAN single point, 3 runs (spin-polarised): from 21 s (8 atoms, 1,536 k-points) to 4.2 min (63 atoms, 192 k-points) on 16 vCPUs (AMD EPYC), summing to 5.5 min.", "r²SCAN single point (8 atoms, 216 k-points, spin-polarised): 20 s on 4 vCPUs (AMD EPYC).", "Together these used 2.5 vCPU-hours.", "Its runs, timed or not, include those on the perfect crystal, but not any shared ones behind its element's energy."]}}